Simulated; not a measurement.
{"series": "Core levels after adsorption of NH on hydroxylated crystalline oxides", "what_changes": "the oxide", "about": "These values are gathered from the members' own records, and the series may have further members that aren't given here. A pair of members is compared in the methods that have both. The methods disagree on it if two put it in opposite orders, each by more than any stated margin, and it's otherwise too close to tell if one is within that margin. Signs are counted likewise. A percentage is null where the mean size is within the margin. Agreement between methods doesn't show that they're right.", "quantities": [{"quantity": "N 1s binding energy from the clean face's vacuum level, in eV", "methods_and_checks": ["Plane-wave PAW DFT in VASP 6.6.1, as the difference of total energies with and without a core hole, corrected on a surface for the hole's periodic images. Each functional takes the same structure, which r²SCAN+rVV10 in our DFT code relaxed, mostly from a learned potential's proposal. Each element's binding energies are tied to one measured line, so the functionals' agreement on their size shows little, and it's their changes between members that test them. The runs have a frozen core, and on our test molecules r²SCAN's 2p shifts of Al, Si, P and S were on average 6 to 7% larger than all-electron PySCF's, by up to 0.6 eV, and some metals' were off by as large a share or more. A small shift whose initial- and final-state parts nearly cancel can be off by a larger one. A member with unlike atoms of an element gives the sort that its note names. Unless the quantity names an element, that atom can be of another element from one member to the next, as the one that binds comes first. Outside metals each face has its own zero, its vacuum level, so a change of binding energy between faces includes that of their potentials, and spectra wouldn't show it as it stands. Members can differ in their site and coverage, and their own records have the known errors."], "members": [{"member": "hydroxylated α-Al₂O₃(0001), with 15.3 bridging OH per nm²", "note": "1s of N in NH, bonded to H, and to O of the surface; its own record has a doubt. Its energy was slow to settle, probably as electrons drifted into a level that the hole pulls down, so every functional's value may include some or all of that transfer.", "r²SCAN": 402.2, "HSE06": 402.29, "PBEsol": 402.25}, {"member": "hydroxylated monoclinic HfO₂(-111), with 2.3 terminal OH and 2.3 bridging OH per nm²", "note": "1s of N in NH, bonded to H, and to O and 2 Hf of the surface; its sort is unchecked against measurements", "r²SCAN": 404.44, "HSE06": 404.55, "PBEsol": 404.53}], "agreement": {"margin": 0.1, "all methods": {"on_each_member's_sign": {"agree": 2, "disagree": 0}, "on_each_pair's_order": {"agree": 1, "disagree": 0}}, "HSE06 against r²SCAN": {"on_each_member's_sign": {"agree": 2, "disagree": 0}, "on_each_pair's_order": {"agree": 1, "disagree": 0}, "mean_difference": 0.1, "mean_absolute_difference_as_percent_of_the_mean_size": 0.0, "mean_absolute_difference_in_changes_between_members_as_percent_of_their_mean_size": 0.9}, "PBEsol against r²SCAN": {"on_each_member's_sign": {"agree": 2, "disagree": 0}, "on_each_pair's_order": {"agree": 1, "disagree": 0}, "mean_difference": 0.07, "mean_absolute_difference_as_percent_of_the_mean_size": 0.0, "mean_absolute_difference_in_changes_between_members_as_percent_of_their_mean_size": 1.8}}}, {"quantity": "shift from the substrate's own line, of a surface atom that the species has changed, in eV", "methods_and_checks": ["Plane-wave PAW DFT in VASP 6.6.1, as the difference of total energies with and without a core hole, corrected on a surface for the hole's periodic images. Each functional takes the same structure, which r²SCAN+rVV10 in our DFT code relaxed, mostly from a learned potential's proposal. Each element's binding energies are tied to one measured line, so the functionals' agreement on their size shows little, and it's their changes between members that test them. The runs have a frozen core, and on our test molecules r²SCAN's 2p shifts of Al, Si, P and S were on average 6 to 7% larger than all-electron PySCF's, by up to 0.6 eV, and some metals' were off by as large a share or more. A small shift whose initial- and final-state parts nearly cancel can be off by a larger one. A member with unlike atoms of an element gives the sort that its note names. Unless the quantity names an element, that atom can be of another element from one member to the next, as the one that binds comes first. Outside metals each face has its own zero, its vacuum level, so a change of binding energy between faces includes that of their potentials, and spectra wouldn't show it as it stands. Members can differ in their site and coverage, and their own records have the known errors."], "members": [{"member": "hydroxylated α-Al₂O₃(0001), with 15.3 bridging OH per nm²", "note": "1s of surface O bonded to H and 2 Al, and to N of the species", "r²SCAN": 3.28, "HSE06": 3.27, "PBEsol": 3.27}, {"member": "hydroxylated monoclinic HfO₂(-111), with 2.3 terminal OH and 2.3 bridging OH per nm²", "note": "4f7/2 of surface Hf bonded to 6 O, and to N of the species; its sort is unchecked against measurements", "r²SCAN": -0.1, "HSE06": -0.09, "PBEsol": -0.09}], "agreement": {"margin": 0.1, "all methods": {"on_each_member's_sign": {"agree": 1, "disagree": 0, "too_close_to_tell": 1}, "on_each_pair's_order": {"agree": 1, "disagree": 0}}, "HSE06 against r²SCAN": {"on_each_member's_sign": {"agree": 1, "disagree": 0, "too_close_to_tell": 1}, "on_each_pair's_order": {"agree": 1, "disagree": 0}, "mean_difference": 0.0, "mean_absolute_difference_as_percent_of_the_mean_size": 0.6, "mean_absolute_difference_in_changes_between_members_as_percent_of_their_mean_size": 0.6}, "PBEsol against r²SCAN": {"on_each_member's_sign": {"agree": 1, "disagree": 0, "too_close_to_tell": 1}, "on_each_pair's_order": {"agree": 1, "disagree": 0}, "mean_difference": 0.0, "mean_absolute_difference_as_percent_of_the_mean_size": 0.6, "mean_absolute_difference_in_changes_between_members_as_percent_of_their_mean_size": 0.6}}}]}